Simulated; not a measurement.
{"formula": "Tl2BaTcBr8", "space_group": "P2/m", "property": "effective masses", "method": {"name": "r²SCAN+rVV10 without spin–orbit coupling or phonons, as the bare bands' conductivity masses, averaged over each edge's carriers at 300 K", "program": "The DFT code and BoltzTraP2 26.3.1"}, "notes": ["The layers lie in the bc plane.", "A carrier's mass is the harmonic mean over directions.", "The distance to the next band is the least at one k-point, among the states within 0.1 eV of the edge.", "Spin–orbit coupling on its heavy atoms can change the masses markedly.", "The moments are held in their order, which a real crystal may have lost at 300 K. Another order, even of nearly the same energy, can halve or double a heavy mass.", "Values are capped at 50 mₑ. A heavier mass is only rough, and the interpolation's noise can make it far too light.", "The remaining notes are on the crystal's structure and ground state.", "Without a U, the gap in r²SCAN+rVV10 of a compound with moments on an open d shell can be several times too narrow.", "r²SCAN+rVV10 can choose the wrong magnetic order, or give one to a crystal that really has none."], "caution": "Some of these results are doubtful; see the notes after them.", "values": {"electron_mass_mₑ": 8.2, "electron_masses_by_direction_mₑ": {"at 4° from [101]": 3.3, "at 13° from [10−1]": 18, "along b": "over 50"}, "electron_mass_within_layers_mₑ": 11, "electron_density_of_states_mass_mₑ": 5.1, "effective_density_of_conduction_states_at_300_K_per_cm3": 2.9e+20, "distance_to_the_next_conduction_band_of_its_spin_eV": 0.08, "hole_mass_mₑ": 1.4, "hole_masses_by_direction_mₑ": {"at 6° from the normal to the ab plane": 0.7, "at 6° from a": 1.5, "along b": "over 50"}, "hole_mass_within_layers_mₑ": 1.5, "hole_density_of_states_mass_mₑ": 2.7, "effective_density_of_valence_states_at_300_K_per_cm3": 1.1e+20, "distance_to_the_next_valence_band_of_its_spin_eV": 0.12}, "structure": {"cell": {"a": 6.113, "b": 9.175, "c": 8.079, "beta": 113.28}, "sites": [["Tl", "2i", 0, 0.257, 0], ["Ba", "1c", 0, 0, 0.5], ["Tc", "1f", 0, 0.5, 0.5], ["Br", "2m", 0.3008, 0, 0.2483], ["Br", "2n", 0.2393, 0.5, 0.3145], ["Br", "4o", 0.2634, 0.3035, 0.7056]], "relaxed_in": "r²SCAN+rVV10", "starting_structure": "a calculated one from the Alexandria database"}, "ground_state": {"method": "r²SCAN+rVV10", "program": "dft", "energy_above_hull_meV_per_atom": 116, "magnetic_order": "antiferromagnetic"}, "notes_on_the_results": {"notes": ["Electrons: 3.34 mₑ at 4° from [101], 18.5 at 13° from [10−1] and 73 along b, with a harmonic mean of 8.16. Within the layers the mass runs from 6.16 mₑ along c to 73 along b, with a harmonic mean of 11.4, or 11.0 with the heavier counted as 50. Their density-of-states mass, with all bands and valleys, is 5.11 mₑ. At the edge's own wavevector, the next band of its spin lies 0.13 eV higher. Among the states within 0.1 eV of the edge, that vertical distance falls to about 0.08 eV.", "Holes: 0.70 mₑ at 6° from the normal to the ab plane, 1.50 at 6° from a and 100 along b, with a harmonic mean of 1.43. Within the layers the mass runs from 0.74 mₑ along c to 100 along b, with a harmonic mean of 1.46, or 1.45 with the heavier counted as 50. Their density-of-states mass, with all bands and valleys, is 2.68 mₑ. At the edge's own wavevector, the next band of its spin lies 0.21 eV lower. Among the states within 0.1 eV of the edge, that vertical distance falls to about 0.12 eV.", "The magnetic cell is twice as large as the crystal's primitive cell. That folds the bands, so the next band can be the same one, brought from another wavevector."], "on_the_method": {"known_error": "We have no test on magnets or on bands as narrow as its electrons', whose masses depend strongly on the functional, and whose real carriers often hop as small polarons."}}, "run_times": {"this_property": ["r²SCAN+rVV10 single point with band energies, 5 runs (24 atoms, 54 k-points, spin-polarised): from 22 s (bands at 28 k-points) to 3.6 min (bands at 320 k-points) on 16 vCPUs, summing to 7.5 min.", "BoltzTraP2, band interpolation and Boltzmann transport (24 atoms, 14 bands, 450 irreducible k-points): 4 s on 4 vCPUs (AMD EPYC).", "Together these used 2.0 vCPU-hours."]}}